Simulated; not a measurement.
{"formula": "Y2Mn4Al3C3", "space_group": "C2/c", "property": "altermagnetism and spin splitting", "method": {"name": "r²SCAN", "program": "dft", "known_error": "Its classing of a given order agreed with a second analysis for all 137 antiferromagnets in our tests, so it is as sure as the calculated order and structure."}, "notes": ["The remaining notes are on the crystal's structure and ground state.", "r²SCAN can give a metal moments that are too large, or that the real one lacks, and can choose the wrong order."], "structure": {"cell": {"a": 9.346, "b": 5.361, "c": 13.644, "beta": 102.97}, "sites": [["Y", "8f", 0.0406, 0.0795, 0.8828], ["Mn", "8f", 0.1093, 0.4067, 0.0743], ["Mn", "8f", 0.2305, 0.4238, 0.4261], ["Al", "4e", 0, 0.4237, 0.25], ["Al", "8f", 0.2478, 0.165, 0.25], ["C", "4c", 0.25, 0.25, 0], ["C", "8f", 0.0924, 0.2777, 0.4996]], "relaxed_in": "r²SCAN", "starting_structure": "a calculated one from the Open Quantum Materials Database"}, "values": {"is_altermagnet": false, "largest_spin_moment_within_a_sphere_μB": 2.44, "best_other_order_less_best_altermagnet_meV_per_magnetic_atom": -41}, "ground_state": {"method": "r²SCAN", "program": "dft", "energy_above_hull_meV_per_atom": 17, "magnetic_order": "antiferromagnetic"}, "notes_on_the_results": {"notes": ["In the calculated order, spins are parallel out to 2.69 Å, and opposed in all of the Mn2–Mn2 pairs at 2.71 Å and in all of the Mn1–Mn1 pairs at 2.72 Å. An element's sites are numbered as they come in the structure. The real crystal's pattern can be another.", "It isn't an altermagnet, since an inversion takes one spin's atoms to the other's, which makes the two spins' bands the same at every k-point. Of the orders that were searched, the best altermagnet lies 41 meV per Mn higher. That compares the best order of each sort on the structure and k-points of the search's rougher runs, and so leaves out what each gains by relaxing."]}}